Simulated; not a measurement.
{"formula": "AgCuZnSiTe4", "space_group": "I-4", "property": "point defect", "of": {"defect": "Cu vacancy"}, "method": {"name": "HSE06 supercell at one k-point, with the atoms held where r²SCAN+rVV10 left them after a search in PBEsol, and corrected for its size", "program": "VASP 6.6.1, with our DFT code for the band gap and the permittivities, and pydefect 0.10.1 for the correction", "known_error": "This sort of defect wasn't checked systematically, but donors' levels deeper than 0.1 eV were 0.3 eV from measured ones on average, and anion vacancies' 0.5 eV."}, "notes": ["A shallow level's depth isn't the hybrid's own, since the model takes its mass and permittivity from the study in r²SCAN.", "The remaining notes are on the crystal's structure and ground state.", "The ground state's two gaps alone don't show whether spin–orbit coupling has inverted the bands.", "r²SCAN+rVV10 puts Cu's and Ag's filled d levels too high, so such a compound's gap is typically 0.6 to 1.1 eV too narrow, and can close.", "With spin–orbit coupling a gap in r²SCAN+rVV10 is usually too narrow, unless the bands are inverted, so it needn't be nearer the real one than the gap without."], "caution": "Some of these results are doubtful; see the notes after them.", "values": {"host_band_gap_eV": 0.98, "stable_charges": [0, -1], "transition_levels": [{"charges": "0/-1", "above_valence_band_eV": 0.04, "below_conduction_band_eV": 0.94, "kind": "shallow acceptor"}]}, "structure": {"cell": {"a": 6.038, "c": 12.176}, "sites": [["Ag", "2a", 0, 0, 0], ["Cu", "2b", 0, 0, 0.5], ["Zn", "2c", 0, 0.5, 0.25], ["Si", "2d", 0, 0.5, 0.75], ["Te", "8g", 0.228, 0.2461, 0.6266]], "relaxed_in": "r²SCAN+rVV10", "starting_structure": "a calculated one from the Open Quantum Materials Database"}, "ground_state": {"method": "r²SCAN+rVV10", "program": "our DFT code", "energy_above_hull_meV_per_atom": 28, "magnetic_order": "none"}, "notes_on_the_results": {"notes": ["Charges from +1 to −1 were calculated, in a supercell of 48 atoms whose images lie 11.3 Å apart. There, at one mean-value k-point, away from Γ, VASP relaxed six defect structures with PBEsol, and then, with r²SCAN+rVV10, the best at each charge that the defect held. A relaxation stops, often at its first step in the second functional, once it is predicted to gain under 4 meV more in the first or 8 meV in the second, and that gain is counted. One that runs out of steps may have up to 50 meV left. The size correction (after Kumagai and Oba) uses a static permittivity of 11.1 to 11.9 by axis, from our DFT code's perturbation theory with r²SCAN. That functional gives this crystal a direct gap of only 0.48 eV, so the permittivity is a rough one, from a coarse k-mesh that avoids the points of high symmetry.", "VASP then ran HSE06 on two of the defect's structures and on the perfect cell, with the atoms held. Those are the states that were stable in r²SCAN or might become so, and the hybrid hasn't tested any other charge. The valence-band top is the perfect cell's highest level, moved by r²SCAN's step from its k-point to the true top, and the gap of 1.0 eV is HSE06's by our DFT code. These values leave out spin–orbit coupling, which narrows the ground state's gap by 0.17 eV.", "As the Fermi level rises through the gap, the defect's charge goes from 0 to −1. (0/−1) is shallow: no deeper state of its hole was found, and a hydrogen-like model with a calculated band mass of 0.4 free-electron masses binds it by roughly 0.04 eV. No positive state was found to be stable in the gap.", "Counting from the valence-band top, the study from r²SCAN+rVV10's energies, in the same gap, has (0/−1) shallow, about 0.04 eV from the valence-band top by a hydrogen-like model.", "At a charge of −1, its 4 nearest Te (at first 2.55 Å away) move about 0.15 Å inwards.", "In HSE06 some of the charge is in a band at a charge of 0, so that state is left out.", "These further numbers aren't settled. A state at a charge of 0 isn't counted, since some of the charge is in a band. If it is counted, then by HSE06's own states, at 0 and −1, (0/−1) lies 0.07 eV inside the valence band. The energy of so spread a hole depends on the cell. At its one k-point, the perfect crystal's highest filled level lies 0.31 eV below the valence-band top, and the hole gains up to 0.10 eV by exchange with itself."]}, "run_times": {"this_property": ["Our DFT code, r²SCAN single point, 2 runs (8 atoms): 7 s (4×4×4 k-mesh) and 31 s (200 k-points) on 4 vCPUs (Intel Xeon).", "Our DFT code, r²SCAN single point with band energies, 3 runs (8 atoms): from 6 s (5×5×5 k-mesh, bands at 3 k-points) to 46 s (5×5×5 k-mesh, bands at 97 k-points) on 4 vCPUs, summing to 63 s.", "Our DFT code, HSE06 single point with band energies (8 atoms, 75 k-points, bands at 2 k-points): 2.1 min on 16 vCPUs (AMD EPYC).", "Our DFT code, HSE06 single point (8 atoms, 75 k-points): 58 s on 16 vCPUs (AMD EPYC).", "Our DFT code, r²SCAN DFPT permittivity and Born charges with their ground state (8 atoms, 4×4×4 k-mesh): 3.7 min on 16 vCPUs (AMD EPYC).", "Our DFT code, r²SCAN DFPT Γ-point phonons with their ground state (8 atoms, 4×4×4 k-mesh): 13 min on 16 vCPUs (AMD EPYC).", "pydefect, finite-size charge corrections, 6 runs: 2 to 3 s each on 4 vCPUs (AMD EPYC), summing to 13 s.", "Its runs, timed or not, include those on the perfect crystal, and the semilocal search for the defect's structures."]}}